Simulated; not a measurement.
{"formula": "Y3Al5O12", "space_group": "Ia-3d", "property": "a dopant's or impurity's charge states, levels and formation energy", "of": {"defect": "interstitial Zn"}, "series": ["Guests between the atoms in Y3Al5O12 (Ia-3d)", "Zn between the atoms in different crystals"], "results": {"r²SCAN": {"method": {"name": "r²SCAN supercell at one k-point, searched from several starting structures in PBEsol, corrected for its size, and set against HSE06's band edges, with the energies of the states that are stable or nearly so from a larger supercell of 160 atoms", "program": "VASP 6.6.1 for the supercells and the alignment of the band edges, and our DFT code for the host's permittivities, gap in HSE06 and competing phases, with our own scripts for the search, the relaxations and the size correction", "known_error": "As it's run here, against 10 measured levels of interstitials (all in Si or Ge), this method was 0.08 eV off on average, or 7% of the gap (18% at worst), where guessing mid-gap is 27% off. Any that it didn't find in the gap (2) count as at its edge. That passed our mark. The tests of the method as it's run here weren't blind: the calculation, and our rules for which values count, were refined after results on those cases had been seen, though nothing was fitted to them. Formation energies were checked only for 8 interstitial 3d metals in Si, and were 0.43 eV (16%) from measured ones on average, and mostly too low.", "formation_energies": "They are VASP's, all lowered by 0.12 eV, which is our DFT code's difference from it on single points at a charge of +2, each with its own elements. That is because VASP's PAW files here are lighter."}, "values": {"host_band_gap_in_HSE06_eV": 6.25, "stable_charges": [2, 1, 0], "further_charges_may_be_stable": true, "transition_levels": [{"charges": "+2/+1", "above_valence_band_eV": 5.33, "below_conduction_band_eV": 0.92}, {"charges": "+1/0", "above_valence_band_eV": 5.34, "below_conduction_band_eV": 0.91}], "formation_energy_with_fermi_level_at_valence_band_top_eV": {"+2": -3.13, "+1": 2.2, "0": 7.54}, "formation_energy_with_fermi_level_in_mid_gap_eV": 3.12, "growth_for_these_energies": {"favours_the_defect": "most", "chemical_potentials_from_elements_at_0_K_eV": {"Zn": 0.0}, "in_equilibrium_with": ["elemental Zn"]}, "unpaired_electrons": {"+2": 0, "+1": 1, "0": 0}, "capture_of_a_carrier": {"charge_before": 1, "captures": "hole", "zero_phonon_line_eV": 5.33, "relaxation_energy_eV": 1.6, "mean_phonon_energy_meV": 68, "huang_rhys_factor": 23.6, "classical_barrier_to_nonradiative_capture_eV": 2.17, "emission_peak_if_radiative_eV": 3.73, "emission_width_at_300_K_eV": 0.83}}, "bader_charges": {"method": "Bader's partition of r²SCAN's density in our DFT code, on VASP's structures and spins, in units of e. They are usually much smaller than formal charges.", "by_the_cell's_charge": {"+2": {"guest": 1.26, "nearest_neighbours": [{"element": "O", "count": 4, "mean_charge": -1.54, "in_the_perfect_crystal": -1.64}]}, "+1": {"guest": 0.74, "nearest_neighbours": [{"element": "O", "count": 3, "mean_charge": -1.54, "in_the_perfect_crystal": -1.64}]}, "0": {"guest": 0.07, "nearest_neighbours": [{"element": "O", "count": 3, "mean_charge": -1.57, "in_the_perfect_crystal": -1.64}]}}}, "second_code": {"method": "Our DFT code repeated the stable states in r²SCAN as single points on VASP's structures and spins, with its own PAW files and its own energies of the elements. It then searched each for a lower electronic state, with the spin free and the atoms held. The structures, the band edges, any change in a larger supercell and any hydrogen-like estimate are taken from the first calculation, so those aren't checked.", "levels_above_valence_band": {"(+2/+1)": {"VASP_eV": 5.33, "dft_eV": 5.36, "difference_as_percent_of_the_gap": 0.5}, "(+1/0)": {"VASP_eV": 5.34, "dft_eV": 5.36, "difference_as_percent_of_the_gap": 0.3}}, "formation_energy_from_the_elements_in_mid_gap": {"VASP_eV": 3.25, "dft_eV": 3.12, "difference_as_percent": -3.9}, "search_by_charge": {"+2": "It found no state more than 0.05 eV lower.", "+1": "It found no state more than 0.05 eV lower.", "0": "It found no state more than 0.05 eV lower."}}, "g0w0": {"method": "Our DFT code ran G₀W₀ from r²SCAN, without spin–orbit coupling, on the host's own cell, with a k-mesh of 2×2×2, and on the defect's closed shells, with the supercell's 80 sites and one k-point. A closed shell's quasiparticle gives the level with the atoms held, and our own code corrects that for the cell's size, taking its charge as a point. VASP's energy of the relaxation that follows is added where an electron leaves, and subtracted where one arrives. A level that takes several electrons at once is the mean of its steps. These levels weren't converged in the cell's size or checked against measurements, and a d or f level can depend strongly on the functional from which G₀W₀ starts.", "host's_gap_eV": 7.38, "levels": {"(+1/0)": {"r²SCAN's_level_as_percent_of_HSE06's_gap": 85, "G₀W₀'s_level_above_its_valence_band_eV": 5.89, "as_percent_of_its_gap": 80, "steps": [{"from_charge": 0, "to_charge": 1, "G₀W₀'s_level_with_the_atoms_held_eV": 4.16, "r²SCAN's_relaxation_energy_eV": 1.73, "change_in_a_larger_supercell_eV": 0.01}]}}}}, "HSE06": {"method": {"name": "HSE06 supercell at one k-point, with the atoms relaxed from where r²SCAN left them after a search in PBEsol, and corrected for its size, with r²SCAN's changes of energy in a larger supercell of 160 atoms", "program": "Our DFT code, after the semilocal runs in VASP 6.6.1, with our own scripts for the search, the relaxations and the size correction", "known_error": "As it's run here, against 9 measured levels of interstitials (all in Si or Ge), this method was 0.13 eV off on average, or 12% of the gap (28% at worst), where guessing mid-gap is 26% off. Any that it didn't find in the gap (2) count as at its edge. That missed our pass mark, since it lacked over a fifth of the levels. It gave no value for 1 more. The tests of the method as it's run here weren't blind: the calculation, and our rules for which values count, were refined after results on those cases had been seen, though nothing was fitted to them."}, "values": {"host_band_gap_eV": 6.28, "stable_charges": [2, 0], "further_charges_may_be_stable": true, "transition_levels": [{"charges": "+2/0", "above_valence_band_eV": 5.41, "below_conduction_band_eV": 0.87}]}}, "DD-RSH-CAM": {"method": {"name": "DD-RSH-CAM supercell at one k-point, with the atoms relaxed from where r²SCAN left them after a search in PBEsol, and corrected for its size, with r²SCAN's changes of energy in a larger supercell of 160 atoms", "program": "Our DFT code, after the semilocal runs in VASP 6.6.1, with our own scripts for the search, the relaxations and the size correction", "known_error": "As it's run here, against 9 measured levels of interstitials (all in Si or Ge), this method was 0.23 eV off on average, or 20% of the gap (54% at worst), and mostly too high, where guessing mid-gap is 26% off. Any that it didn't find in the gap (2) count as at its edge. That missed our pass mark, since it lacked over a fifth of the levels. It gave no value for 1 more. The tests of the method as it's run here weren't blind: the calculation, and our rules for which values count, were refined after results on those cases had been seen, though nothing was fitted to them."}, "values": {"host_band_gap_eV": 8.08, "stable_charges": [2, 1, 0], "further_charges_may_be_stable": true, "transition_levels": [{"charges": "+2/+1", "above_valence_band_eV": 6.76, "below_conduction_band_eV": 1.32}, {"charges": "+1/0", "above_valence_band_eV": 6.88, "below_conduction_band_eV": 1.19}], "capture_of_a_carrier": {"charge_before": 1, "captures": "hole", "zero_phonon_line_eV": 6.76, "relaxation_energy_eV": 1.76, "mean_phonon_energy_meV": 70, "huang_rhys_factor": 25.0, "classical_barrier_to_nonradiative_capture_eV": 3.55, "emission_peak_if_radiative_eV": 5.0, "emission_width_at_300_K_eV": 0.89}}}}, "agreement": "The functionals r²SCAN, HSE06 and DD-RSH-CAM agree that this defect can turn positive (a donor level), but not on its charges: in r²SCAN and DD-RSH-CAM it is stable at a charge of +2, +1 and 0; in HSE06 at +2 and 0. A level counts here however deep it is, and needn't dope the crystal. Further charges may be stable in each. Of the levels that can be compared, (+2/+1) differs most: r²SCAN and DD-RSH-CAM put it 85% and 84% of the way up their gaps, and differ by 1% of the gap. These results aren't independent: the hybrids start from r²SCAN's structures and spins, or from each other's, and try no other charge, and r²SCAN takes HSE06's band edges.", "formation_energy_from_the_elements_in_mid_gap": {"about": "The guest comes from its element at 0 K, and any atom that it replaces returns to its own, so no compound limits their chemical potentials. The Fermi level is in the middle of HSE06's gap, and each method has its own lowest charge there. The elements have r²SCAN's structures and magnetic orders in each method, but for weak moments and moves worth under 0.05 eV, and any change that r²SCAN found in a larger supercell is added in each. Unless it's noted otherwise, the r²SCAN and rev-vdW-DF2 values are VASP's, shifted by our DFT code's difference from it on single points in r²SCAN. The HSE06 value comes from the same code and supercells as its levels, with no dispersion forces. The rev-vdW-DF2 value comes from single points in VASP on r²SCAN's structures and spins, at each charge within 0.5 eV of the lowest in r²SCAN. HSE06's and rev-vdW-DF2's formation energies haven't been checked against measurements.", "r²SCAN": {"program": "VASP, shifted towards our DFT code", "charge": 2, "energy_eV": 3.12}, "HSE06": {"program": "our DFT code", "charge": 2, "energy_eV": 3.12, "by_charge_with_fermi_level_at_valence_band_top_eV": {"+2": -3.17, "0": 7.65}}, "rev-vdW-DF2": {"program": "VASP, shifted towards our DFT code", "charge": 2, "energy_eV": 3.33}, "agreement": {"on_the_sign": "they agree", "spread_eV": 0.21, "spread_as_percent_of_the_mean_size": 7}}, "explaining_quantities": {"about": "These are for the first supercell, and the charges that came out stable, except those whose energy is only an estimate. Each functional relaxes from the last one's structure, and stops once it's predicted to gain under 8 meV more (16 in r²SCAN, after its first step), so distances may be a few hundredths of an Å off its own minimum, or still the last one's. One k-point can split bonds that should be equal, by as much as 6% for a soft centre in a narrow gap, and so a splitting of that size doesn't show a real distortion. A guest's move off its site may be false too. Orbitals are Kohn–Sham ones at the supercell's one k-point, which misses the band edges, and count from that functional's own valence-band top with no correction for the cell's charge, so they aren't transition levels. The nearest atoms needn't all be bonded.", "host_band_edges_on_r²SCAN's_structure_with_the_mean_potentials_aligned": {"r²SCAN": {"valence_band_top_eV": 0.0, "conduction_band_bottom_eV": 5.12}, "HSE06": {"valence_band_top_eV": -0.83, "conduction_band_bottom_eV": 5.42}}, "host_static_permittivity_in_r²SCAN_principal_values": [11.2, 11.2, 11.2], "r²SCAN": {"moments_and_shares": "within VASP's atomic spheres", "by_charge": {"+2": {"nearest_atoms_Å": {"O": [1.82, 1.98, 2.01, 2.07]}, "largest_move_of_a_host_atom_Å": 1.43, "the_cell's_moment_μB": 0, "highest_filled_orbital": {"eV": 0.03, "percent_on_the_guest": 5}, "lowest_empty_orbital": {"eV": 5.3, "percent_on_the_guest": 2}}, "+1": {"nearest_atoms_Å": {"O": [1.84, 2.02, 2.07, 2.29]}, "largest_move_of_a_host_atom_Å": 1.48, "the_cell's_moment_μB": 1, "moment_on_the_guest_μB": 0.25, "highest_filled_orbital": {"eV": 4.08, "percent_on_the_guest": 33}, "lowest_empty_orbital": {"eV": 5.16, "percent_on_the_guest": 16}}, "0": {"nearest_atoms_Å": {"O": [1.95, 1.96, 2.31], "Al": [2.42]}, "largest_move_of_a_host_atom_Å": 0.93, "the_cell's_moment_μB": 0, "highest_filled_orbital": {"eV": 3.61, "percent_on_the_guest": 32}, "lowest_empty_orbital": {"eV": 5.42, "percent_on_the_guest": 1}}}}, "HSE06": {"moments_and_shares": "Hirshfeld's and Voronoi's, in our DFT code", "by_charge": {"+2": {"nearest_atoms_Å": {"O": [1.81, 1.98, 2.01, 2.06]}, "largest_move_of_a_host_atom_Å": 1.43, "the_cell's_moment_μB": 0, "highest_filled_orbital": {"eV": -0.01, "percent_on_the_guest": 2}, "lowest_empty_orbital": {"eV": 6.47, "percent_on_the_guest": 2}}, "0": {"nearest_atoms_Å": {"O": [1.95, 1.96, 2.31], "Al": [2.42]}, "largest_move_of_a_host_atom_Å": 0.93, "the_cell's_moment_μB": 0, "highest_filled_orbital": {"eV": 4.14, "percent_on_the_guest": 34}, "lowest_empty_orbital": {"eV": 6.58, "percent_on_the_guest": 1}}}}, "DD-RSH-CAM": {"moments_and_shares": "Hirshfeld's and Voronoi's, in our DFT code", "by_charge": {"+2": {"nearest_atoms_Å": {"O": [1.82, 1.98, 2.02, 2.06]}, "largest_move_of_a_host_atom_Å": 1.43, "the_cell's_moment_μB": 0, "highest_filled_orbital": {"eV": -0.03, "percent_on_the_guest": 1}, "lowest_empty_orbital": {"eV": 8.29, "percent_on_the_guest": 2}}, "+1": {"nearest_atoms_Å": {"O": [1.84, 2.01, 2.08, 2.34]}, "largest_move_of_a_host_atom_Å": 1.51, "the_cell's_moment_μB": 1, "moment_on_the_guest_μB": 0.31, "highest_filled_orbital": {"eV": 5.31, "percent_on_the_guest": 34}, "lowest_empty_orbital": {"eV": 8.21, "percent_on_the_guest": 10}}, "0": {"nearest_atoms_Å": {"O": [1.95, 1.96, 2.29], "Al": [2.42]}, "largest_move_of_a_host_atom_Å": 0.93, "the_cell's_moment_μB": 0, "highest_filled_orbital": {"eV": 4.93, "percent_on_the_guest": 36}, "lowest_empty_orbital": {"eV": 8.4, "percent_on_the_guest": 1}}}}}, "structure": {"host": {"relaxed_in": "r²SCAN", "relaxed_by": "our DFT code", "cell": {"a": 12.01}, "sites": [["Y", "24c", 0.125, 0, 0.25], ["Al", "16a", 0, 0, 0], ["Al", "24d", 0.375, 0, 0.25], ["O", "96h", 0.0307, 0.0504, 0.649]], "starting_structure": "a measured one from the Crystallography Open Database"}, "defect_in_r²SCAN": {"supercell_vectors_Å": [[6.005, 6.005, -6.005], [6.005, 6.005, 6.005], [6.005, -6.005, -6.005]], "the_16_nearest_atoms_from_the_guest_by_charge_Å": {"+2": [["O", -1.78, 0.38, 0.1], ["O", 0.78, -1.78, 0.4], ["O", 0.75, -0.5, -1.79], ["O", 0.58, 0.76, 1.84], ["Al", 0.08, -2.16, -1.3], ["Al", 1.2, 2.12, 0.86], ["O", -0.09, 2.59, -0.25], ["O", 2.34, 1.42, -0.29], ["Al", 1.17, -1.02, 2.43], ["Al", -1.99, 2.08, -0.62], ["Y", 2.76, -0.97, -0.63], ["O", -1.64, -2.22, -1.34], ["Y", -1.95, 0.53, 2.38], ["O", -1.26, 1.65, -2.37], ["Y", 1.16, 2.08, -2.17], ["O", -0.63, -1.32, 2.9]], "+1": [["O", -1.8, 0.36, 0.21], ["O", 0.71, -1.84, 0.45], ["O", 0.75, -0.65, -1.82], ["O", 0.52, 0.77, 2.1], ["Al", 1.12, 2.02, 0.93], ["Al", 0.05, -2.22, -1.24], ["O", -0.15, 2.73, -0.12], ["O", 2.42, 1.51, -0.18], ["Y", 2.68, -0.92, -0.53], ["Al", -1.99, 2.07, -0.51], ["Al", 1.14, -1.01, 2.55], ["Y", 1.12, 2.02, -2.01], ["O", -1.28, 1.62, -2.28], ["O", -1.67, -2.27, -1.27], ["Y", -1.94, 0.5, 2.46], ["O", -0.66, -1.36, 3.0]], "0": [["O", -1.3, -0.94, 1.11], ["O", 0.75, -1.6, -0.85], ["O", -1.19, 1.22, -1.55], ["Al", -0.32, -2.34, 0.53], ["Al", -1.7, 1.84, 0.19], ["Al", 1.22, 1.53, 1.63], ["Y", 1.47, 1.84, -1.24], ["O", 0.12, 2.58, 0.63], ["O", 2.61, 1.03, 0.6], ["O", 0.7, 0.31, 2.86], ["O", 1.08, -2.28, 1.58], ["Y", 2.73, -1.46, 0.24], ["Al", -1.73, 0.03, -2.76], ["O", -1.59, -2.88, -0.56], ["Al", 1.23, -1.57, -2.72], ["O", 1.8, 0.31, -2.97]]}}}, "notes": {"on all the methods": ["Charges from +2 to 0 were calculated, in a supercell of 80 atoms whose images lie 10.4 Å apart. There, at one mean-value k-point, away from Γ, VASP relaxed 53 defect structures with PBEsol, and then, with r²SCAN, the best at each charge that the defect held. A relaxation stops, often at its first step in the second functional, once it is predicted to gain under 4 meV more in the first or 8 meV in the second (16 after its first step), and that gain is counted. One that runs out of steps may have up to 50 meV left. The size correction (after Kumagai and Oba) uses a static permittivity of 11.2. Of the structures in PBEsol, 36 began from random places, at charges of +2, +1 and 0, and one of these came to no usable end. Where PBEsol left other forms near the best there, the lowest few were relaxed in r²SCAN too. Last, three in PBEsol began from the best structure of a nearby charge. That stage found no clearly lower state that is counted.", "No run was made at a negative charge, since the search stops where PBEsol shows no level of the defect's own for more electrons, so such a state isn't ruled out.", "Only its likeliest places and some random ones were calculated, so a lower one may have been missed.", "A guest that takes a host atom's site, and leaves that atom between the others, can count as this defect too, but the search often misses such forms. The values aren't compared with those of the two as separate defects, which may cost less.", "Only the nearest neighbours are listed, so longer bonds may be left out.", "Every value leaves out spin–orbit coupling, which in r²SCAN hardly changes the host's gap.", "The host was relaxed with its symmetry kept. On a coarser k-mesh that both codes took, VASP's gap with the supercell's PAW files differs from our DFT code's in HSE06 by +0.012 eV (+0.2%).", "DD-RSH-CAM's share of exact exchange comes from the electronic permittivity in r²SCAN, and wasn't made self-consistent. Fitted to the screening in the random-phase approximation on r²SCAN's bands, its inverse range is 1.45 Å⁻¹.", "The search can still miss a lower structure. In 91 settled defects of a random sample, twelve further random starting structures at each charge that they held lowered the least energy at some Fermi level by over 0.1 eV in 11, in r²SCAN's first supercell. The median of those falls was 0.4 eV (17% of the gap), and the largest 1.9 eV. Counting unstable charges too, 27 of 424 states fell by over 0.1 eV. This record's values include no such further random structures.", "To scale any error here, 0.1 eV is 1.6% of this crystal's gap in HSE06. The tests and other runs of ours that the methods' notes cite mostly used earlier builds of the programs."], "on r²SCAN": ["Aligned by the mean electrostatic potential, HSE06's valence-band top lies 0.83 eV below r²SCAN's, and its conduction-band bottom 0.31 eV above r²SCAN's, whose gap is 5.12 eV with the supercell's settings. Unless it is said below, a deep level stays put while those edges move, so its depth changes by that edge's shift.", "With r²SCAN, VASP also relaxed the states that are stable or nearly so in a larger supercell, of 160 atoms whose images lie 12.0 Å apart, and corrected them likewise. That changed their energies by −0.03 eV at +2, −0.03 eV at +1 and −0.02 eV at 0. The results include those changes, while the structures and the relaxation that follows a capture are the first cell's. Any other charge takes the change of the nearest one that was repeated. Counting from the valence-band top, the first cell alone gave (+2/+1) at 5.33 eV; (+1/0) at 5.34 eV.", "At a charge of +2, it has 4 O at 1.82 to 2.07 Å, and one Al atom has moved 1.4 Å away from it. At a charge of +1, with one unpaired electron and 34% of the atoms' spin on one Zn, it has 3 O at 1.84 to 2.07 Å, and one Al atom has moved 1.5 Å away from it. At a charge of 0, it has 3 O at 1.95 to 2.31 Å, and one Al atom has moved 0.9 Å away from it.", "At a charge of +1 the defect can capture a hole from the valence-band top, which frees 5.33 eV. The atoms then move, by 2.4 amu^½ Å in mass-weighted distance, and give 1.60 eV to phonons, so the emission peaks at 3.73 eV. Of that relaxation, 0.43 eV is the correction for the cell's size, mostly for the ions' polarisation beyond it. The motion and its forces are only those within the cell. By the forces that set off that motion, the phonons' mean energy is 68 meV, and so the Huang–Rhys factor is 24. That makes the band 0.78 eV wide at half its height in the cold, and 0.83 eV at 300 K. The two states' parabolas cross 2.2 eV up, which is the classical barrier to capture without light. Any error in HSE06's gap passes into these energies. Stiff modes rule the phonons' mean energy, so the Huang–Rhys factor is a lower bound. The hole is taken from its band's edge, though by this method it first traps itself in this crystal, by 0.66 eV, which would lower the zero-phonon line by as much. In our tests of an earlier version of this method in GaN, emission peaks were 0.15 to 0.9 eV too low, or 4 to 26% of its gap.", "With the Fermi level less than 1.57 eV above the valence-band top its energy is below zero, so it would form until it had pushed the Fermi level back.", "The charge +1 is stable by only 0.01 eV, which is within this method's error, so it may not be stable at all. HSE06 often makes so wide a gap too narrow, by a few tenths of an eV or, in the widest, by over 2 eV, so levels may lie further from one edge or both than is given, and one just inside the true gap may be missed. The edges' error also passes into the formation energies of charged states, and of those with a shallow or localised carrier.", "The chemical potentials rest on energies at 0 K in r²SCAN, by our DFT code, of the elements, the host and any competing phases, each relaxed within its symmetry and searched for lower magnetic states in small cells. Those phases were picked from lists of known and predicted crystals by earlier calculations and learned potentials' estimates, so one may have been missed. Unmeasured cells that seem to be only the host with a little of the guest weren't counted."], "on HSE06": ["Our DFT code then relaxed the perfect cell and three of the defect's structures in HSE06, on the same lattice. The perfect cell's atoms moved by up to 0.01 Å, which gained 0.02 eV, and the defect's structures were given the same moves beforehand. The valence-band top and the gap of 6.28 eV are HSE06's by our DFT code for the crystal's own cell, whose atoms were relaxed likewise, but on a k-mesh and with its symmetry kept. That widened the gap by 0.03 eV.", "At each structure's end our DFT code searched for a lower electronic state, with the net spin free. The atoms were held in that search, so it can miss a state that is lower only once they have moved. For the states that count it found none more than 0.03 eV lower.", "With r²SCAN, VASP also relaxed the states that are stable or nearly so in a larger supercell, of 160 atoms whose images lie 12.0 Å apart, and corrected them likewise. That changed their energies by −0.03 eV at +2, −0.03 eV at +1 and −0.02 eV at 0. HSE06 wasn't run in that cell, and its energies at those charges are given the same changes. Any other charge takes the change of the nearest one that was repeated.", "As the Fermi level rises through the gap, the defect's charge goes from +2 to 0. (+2/0) lies 5.41 eV above the valence-band top and 0.87 eV below the conduction-band bottom. It takes more than one electron at once, but there the charge +1 lies 0.01 eV higher, so near that a negative U isn't shown. No negative state was found to be stable in the gap.", "Counting from the valence-band top, the study from r²SCAN's energies, in HSE06's gap of 6.25 eV on r²SCAN's structure, has (+2/+1) at 5.33 eV; (+1/0) at 5.34 eV.", "At a charge of +2, it has 4 O at 1.81 to 2.06 Å, and one Al atom has moved 1.4 Å away from it. At a charge of 0, it has 3 O at 1.95 to 2.31 Å, and one Al atom has moved 0.9 Å away from it.", "The defect's own relaxation in HSE06 gained 0.02 eV at +2, 0.02 eV at +1 and 0.02 eV at 0.", "The following capture's numbers are only for information, and aren't settled, since one of its two states isn't counted as stable. At a charge of 0 the defect can capture a hole from the valence-band top, which frees 5.40 eV. The atoms then move, by 12.4 amu^½ Å in mass-weighted distance, and give 1.78 eV to phonons, so the emission peaks at 3.62 eV. Of that relaxation, 0.46 eV is the correction for the cell's size, mostly for the ions' polarisation beyond it. The motion and its forces are only those within the cell. Any error in HSE06's gap passes into these energies. So this capture's relaxation probably includes a step from one well to another, which one pair of parabolas doesn't describe, and no phonon energy, Huang–Rhys factor, barrier or width is given. This capture is at the level (+1/0), 5.40 eV above the valence-band top and 0.88 eV below the conduction-band bottom. That isn't among the levels above, since the state at a charge of +1 misses being stable by 0.01 eV where it comes nearest. In that state, with one unpaired electron and 30% of the atoms' spin on one Zn, it has 3 O at 1.84 to 2.07 Å, and one Al atom has moved 1.5 Å away from it.", "HSE06 often makes so wide a gap too narrow, by a few tenths of an eV or, in the widest, by over 2 eV, so levels may lie further from one edge or both than is given, and one just inside the true gap may be missed."], "on DD-RSH-CAM": ["Our DFT code then relaxed the perfect cell and three of the defect's structures in DD-RSH-CAM, on the same lattice. The perfect cell's atoms moved by up to 0.02 Å, which gained 0.08 eV, and the defect's structures were given the same moves beforehand. The valence-band top and the gap of 8.08 eV are DD-RSH-CAM's by our DFT code for the crystal's own cell, whose atoms were relaxed likewise, but on a k-mesh and with its symmetry kept. That widened the gap by 0.01 eV. DD-RSH-CAM's share of exact exchange falls from 100% at short range to 29% at long range, which is the inverse of the crystal's electronic permittivity, and is half way between at 0.3 Å.", "At each structure's end our DFT code searched for a lower electronic state, with the net spin free. The atoms were held in that search, so it can miss a state that is lower only once they have moved. For the states that count it found none more than 0.03 eV lower.", "With r²SCAN, VASP also relaxed the states that are stable or nearly so in a larger supercell, of 160 atoms whose images lie 12.0 Å apart, and corrected them likewise. That changed their energies by −0.03 eV at +2, −0.03 eV at +1 and −0.02 eV at 0. DD-RSH-CAM wasn't run in that cell, and its energies at those charges are given the same changes. Any other charge takes the change of the nearest one that was repeated.", "As the Fermi level rises through the gap, the defect's charge goes from +2 to +1, then 0. (+2/+1) lies 6.76 eV above the valence-band top and 1.32 eV below the conduction-band bottom. (+1/0) lies 6.88 eV above the valence-band top and 1.19 eV below the conduction-band bottom. No negative state was found to be stable in the gap.", "Counting from the valence-band top, the study from r²SCAN's energies, in HSE06's gap of 6.3 eV, has (+2/+1) at 5.33 eV; (+1/0) at 5.34 eV. That puts (+2/+1) 0.92 eV and (+1/0) 0.91 eV below HSE06's conduction-band bottom.", "At a charge of +2, it has 4 O at 1.82 to 2.06 Å, and one Al atom has moved 1.4 Å away from it. At a charge of +1, with one unpaired electron and 31% of the atoms' spin on one Zn, it has 3 O at 1.84 to 2.08 Å, and one Al atom has moved 1.5 Å away from it. At a charge of 0, it has 3 O at 1.95 to 2.29 Å, and one Al atom has moved 0.9 Å away from it.", "The defect's own relaxation in DD-RSH-CAM gained 0.06 eV at +2, 0.09 eV at +1 and 0.08 eV at 0.", "At a charge of +1 the defect can capture a hole from the valence-band top, which frees 6.76 eV. The atoms then move, by 2.5 amu^½ Å in mass-weighted distance, and give 1.76 eV to phonons, so the emission peaks at 5.00 eV. Of that relaxation, 0.43 eV is the correction for the cell's size, mostly for the ions' polarisation beyond it. The motion and its forces are only those within the cell. By the forces that set off that motion, the phonons' mean energy is 70 meV, and so the Huang–Rhys factor is 25. That makes the band 0.83 eV wide at half its height in the cold, and 0.89 eV at 300 K. The two states' parabolas cross 3.5 eV up, which is the classical barrier to capture without light. Any error in DD-RSH-CAM's gap passes into these energies. Stiff modes rule the phonons' mean energy, so the Huang–Rhys factor is a lower bound. This hybrid's light, as it's calculated here, wasn't checked against measurement.", "The charge +1 is stable by only 0.06 eV, which is within this method's error, so it may not be stable at all. In our tests on oxides of Zn, Cd or main-group metals, DD-RSH-CAM's gap was usually wider than the measured one, in nine of them by 0.7 eV on average. So this gap may be too wide, and levels may lie nearer one edge or both than is given."]}, "run_times": ["HSE06 single point, with a search for lower states, in our DFT code, 2 runs (80 to 81 atoms): 205 to 763 s each on 8 vCPUs (AMD EPYC, Intel Xeon).", "HSE06 relaxation, with a search for lower states, in our DFT code, 4 runs (80 to 81 atoms): 130 to 2,229 s each on 8 vCPUs (AMD EPYC, Intel Xeon).", "HSE06 band edges of the host in our DFT code (80 atoms): 66 s on 16 vCPUs (AMD EPYC).", "HSE06 relaxation of the host's own cell in our DFT code (80 atoms): 94 s on 8 vCPUs (AMD EPYC).", "HSE06 band edges of the host in our DFT code (80 atoms): 434 s on 8 vCPUs (Intel Xeon).", "DD-RSH-CAM single point, with a search for lower states, in our DFT code, 2 runs (80 to 81 atoms): 325 to 443 s each on 8 vCPUs (AMD EPYC, Intel Xeon).", "DD-RSH-CAM relaxation, with a search for lower states, in our DFT code, 4 runs (80 to 81 atoms): 237 to 1,772 s each on 8 vCPUs (AMD EPYC, Intel Xeon).", "DD-RSH-CAM band edges of the host in our DFT code (80 atoms): 80 s on 16 vCPUs (AMD EPYC).", "DD-RSH-CAM relaxation of the host's own cell in our DFT code (80 atoms): 570 s on 8 vCPUs (Intel Xeon).", "DD-RSH-CAM band edges of the host in our DFT code (80 atoms): 540 s on 8 vCPUs (Intel Xeon).", "HSE06 single point of a reference in our DFT code (2 atoms): 28 s on 8 vCPUs (AMD EPYC).", "r²SCAN single point, with a search for lower states, in our DFT code, 4 runs (80 to 81 atoms): 51 to 139 s each on 8 vCPUs (AMD EPYC, Intel Xeon).", "r²SCAN single point of a reference in our DFT code (2 atoms): 6 s on 8 vCPUs (AMD EPYC).", "G₀W₀ of the host in our DFT code (80 atoms): 156 s on 16 vCPUs (Intel Xeon).", "G₀W₀ of a doped supercell in our DFT code (81 atoms): 65 s on 16 vCPUs (Intel Xeon)."]}